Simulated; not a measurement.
{"formula": "MgGa2SiN4", "space_group": "I-42m", "property": "infrared spectrum", "method": {"name": "r²SCAN, from the harmonic vibrations at Γ and the Born charges", "program": "dft", "known_error": "In our tests of r²SCAN on 200 measured infrared and Raman lines of 41 crystals, half of the frequencies were within 1.6% and nine in ten within 7%, soft ones worst, but no intensity was compared with a measurement."}, "notes": ["By symmetry, the optical modes are 2A1 + 2B1, seen in Raman spectra alone; 4B2 + 6E, seen in both Raman and infrared spectra; and A2, seen in neither.", "Only a few kinds of bond are examined in naming a mode's motion, so it may also stretch others.", "The lines are at their harmonic, transverse frequencies. Stability away from Γ wasn't calculated. Intensities are areas, averaged over directions and for a mole of the formula as it's written. A relative one has the largest as 100, and is null where symmetry forbids the line. Brackets give the direction of the field that is absorbed. Only the main shares of the kinetic energy are given.", "The remaining notes are on the crystal's structure and ground state.", "The gap in r²SCAN is typically 20 to 30% too narrow, by our tests."], "structure": {"cell": {"a": 4.538, "c": 8.505}, "sites": [["Mg", "2a", 0, 0, 0], ["Ga", "4d", 0, 0.5, 0.25], ["Si", "2b", 0, 0, 0.5], ["N", "8i", 0.2211, 0.2211, 0.3793]], "relaxed_in": "r²SCAN", "starting_structure": "a calculated one from the Alexandria database"}, "values": {"infrared_active_lines": 10, "strongest_line_cm-1": 621, "its_intensity_km_per_mol": 2469, "total_intensity_km_per_mol": 7789, "highest_polar_longitudinal_frequency_cm-1": 923, "lines": [{"frequency_cm-1": 212, "symmetry": "B1", "relative_intensity": null, "raman_active": true, "kinetic_energy": "Ga 97%"}, {"frequency_cm-1": 261, "symmetry": "E (⊥ c)", "relative_intensity": 1, "raman_active": true, "kinetic_energy": "Ga 46%, Mg 30%, N 18%"}, {"frequency_cm-1": 270, "symmetry": "E (⊥ c)", "relative_intensity": 0, "raman_active": true, "kinetic_energy": "Ga 81%"}, {"frequency_cm-1": 323, "symmetry": "B2 (∥ c)", "relative_intensity": 1, "raman_active": true, "kinetic_energy": "Mg 82%"}, {"frequency_cm-1": 434, "symmetry": "E (⊥ c)", "relative_intensity": 32, "raman_active": true, "kinetic_energy": "Mg 38%, Si 32%, N 21%"}, {"frequency_cm-1": 436, "symmetry": "B2 (∥ c)", "relative_intensity": 21, "raman_active": true, "kinetic_energy": "Ga 38%, N 35%, Si 27%"}, {"frequency_cm-1": 544, "symmetry": "E (⊥ c)", "relative_intensity": 0, "raman_active": true, "kinetic_energy": "N 82%, Mg 15%"}, {"frequency_cm-1": 593, "symmetry": "B2 (∥ c)", "relative_intensity": 47, "raman_active": true, "kinetic_energy": "N 62%, Si 31%"}, {"frequency_cm-1": 595, "symmetry": "A1", "relative_intensity": null, "raman_active": true, "kinetic_energy": "N 100%"}, {"frequency_cm-1": 619, "symmetry": "A2", "relative_intensity": null, "raman_active": false, "kinetic_energy": "N 100%"}, {"frequency_cm-1": 621, "symmetry": "E (⊥ c)", "relative_intensity": 100, "raman_active": true, "kinetic_energy": "N 79%, Si 16%"}, {"frequency_cm-1": 676, "symmetry": "B1", "relative_intensity": null, "raman_active": true, "kinetic_energy": "N 97%"}, {"frequency_cm-1": 799, "symmetry": "E (⊥ c)", "relative_intensity": 67, "raman_active": true, "kinetic_energy": "N 73%, Si 27%", "motion": "stretches Si–N"}, {"frequency_cm-1": 802, "symmetry": "B2 (∥ c)", "relative_intensity": 44, "raman_active": true, "kinetic_energy": "N 76%, Si 23%", "motion": "stretches Si–N"}, {"frequency_cm-1": 808, "symmetry": "A1", "relative_intensity": null, "raman_active": true, "kinetic_energy": "N 100%", "motion": "stretches Si–N"}]}, "ground_state": {"method": "r²SCAN", "program": "dft", "energy_above_hull_meV_per_atom": 29, "magnetic_order": "none"}, "notes_on_the_results": {"notes": ["The Born charges, as means over directions and each element's atoms, are 1.96 for Mg, 2.66 for Ga, 3.05 for Si and −2.58 for N. A line's dipole needn't follow from the mean Born charges, since their principal values run from −3.10 to −2.01 for N."]}, "run_times": {"this_property": ["r²SCAN DFPT Γ-point phonons, permittivity and Born charges with their ground state (8 atoms, 5×5×5 k-mesh, further k-points of its own for the field's response): 4 s on one H100 GPU."]}}